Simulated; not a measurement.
{"formula": "KSb2Se4", "space_group": "P-1", "property": "band gap under pressure", "method": {"name": "r²SCAN+rVV10, from cells of slightly less and more volume with the shape and atoms relaxed, at 0 K", "program": "dft", "known_error": "In our tests of r²SCAN on nine mostly stiff crystals without moments, the gap's dE/d ln V was on average 1.0 eV from the measured one and its dE/dP 7 meV per GPa, though a soft crystal's error per GPa can be many times that."}, "notes": ["The slopes leave out spin–orbit coupling, which can change them.", "The remaining notes are on the crystal's structure and ground state.", "The gap in r²SCAN+rVV10 is typically 20 to 30% too narrow, by our tests."], "caution": "Some of these results are doubtful; see the notes after them.", "values": {"gap_slope_with_pressure_meV_per_GPa": null, "gap_slope_with_log_volume_eV": null, "least_direct_gap_slope_with_log_volume_eV": null, "hydrostatic_bulk_modulus_GPa": 17.2}, "structure": {"cell": {"a": 6.476, "b": 7.001, "c": 9.464, "alpha": 81.12, "beta": 84.72, "gamma": 74.46}, "sites": [["K", "2i", 0.1849, 0.1874, 0.0637], ["Sb", "2i", 0.1579, 0.1855, 0.5484], ["Sb", "2i", 0.4398, 0.6002, 0.6686], ["Se", "2i", 0.0852, 0.4913, 0.7211], ["Se", "2i", 0.2207, 0.8558, 0.3777], ["Se", "2i", 0.3182, 0.9348, 0.7786], ["Se", "2i", 0.392, 0.5988, 0.086]], "relaxed_in": "r²SCAN+rVV10", "starting_structure": "a calculated one from the Materials Project"}, "ground_state": {"method": "r²SCAN+rVV10", "program": "dft", "energy_above_hull_meV_per_atom": 0, "band_gap_eV": 1.24, "band_gap_with_spin_orbit_eV": 1.22, "magnetic_order": "none"}, "notes_on_the_results": {"notes": ["With 2% less and more volume (steps of 0.02 in ln V), and the shape and atoms relaxed, the pressure changes by +0.39 and −0.30 GPa, which is a bulk modulus of 17.2 GPa. Each 1% of volume changes a by 1.01%, b by −0.12% and c by 0.00%, and the angles too.", "The r²SCAN+rVV10 gap changes by −8 meV when squeezed and by +28 meV when stretched. Those make no single slope. The squeezed side alone gives a dE/d ln V of 0.40 eV and the stretched side 1.40, and neither counts as a result.", "The least direct gap changes by −46 meV when squeezed and by +67 meV when stretched. Those make no single slope. The squeezed side alone gives a dE/d ln V of 2.30 eV and the stretched side 3.34, and neither counts as a result."]}, "run_times": {"this_property": ["r²SCAN+rVV10 relaxation in a fixed cell, 11 runs (14 atoms, 108 k-points): from 39 s (5 steps) to 78 s (7 steps) on 16 vCPUs (AMD EPYC), summing to 10 min.", "r²SCAN+rVV10 single point with band energies, 3 runs (14 atoms, bands at 79 k-points): from 18 s to 19 s (both of those: 32 k-points) on 16 vCPUs (AMD EPYC), summing to 55 s.", "Together these used 2.9 vCPU-hours."]}}